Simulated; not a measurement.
{"formula": "InAl2P3", "space_group": "Cc", "property": "doping limits", "method": {"name": "r²SCAN supercells of the charged native defects, at one k-point, corrected for their size, and set against HSE06's band edges", "program": "VASP 6.6.1, with our DFT code for the band edges and the permittivity, and pydefect 0.10.1 for the correction", "known_error": "Where two crystals' limits differed by 0.75 eV or more, the one with the lower value had reached the higher measured carrier density in 26 of 26 p-type pairs, mostly against three oxides, and 36 of 47 n-type ones, and in wide gaps the limits can be too hopeful by 0.7 eV or more."}, "notes": ["The limits are from vacancies of In, Al and P; interstitial In, Al and P; the antisites P on Al, P on In, Al on P, In on P and In on Al. Net charges are in brackets, with any spin. With its electrons paired, each is taken at its usual charges, or, if it has none, at growing charges of both signs, up to one that is too great for it, and beyond 4 only as far as its ions' full charges lead. Unpaired electrons are tried where one of those states has a level for them. A listed state needn't be the defect's stable one anywhere in the gap, and at a high charge may include carriers that the host traps beside it. The supercell has 48 atoms, and its images lie 10.5 Å apart. There, at one mean-value k-point, away from Γ, VASP relaxed 65 defect structures with PBEsol, and then, with r²SCAN, each defect's best at each charge that it held. A relaxation stops, often at its first step in the second functional, once it is predicted to gain under 4 meV more in the first or 8 meV in the second, and that gain is counted. One that runs out of steps may have up to 50 meV left. The size correction (after Kumagai and Oba) uses a static permittivity of 10.4 to 10.5 by axis.", "A limit is the Fermi level at which the first of these native defects costs nothing, and says nothing of whether a dopant dissolves or is shallow.", "The remaining notes are on the crystal's structure and ground state.", "The gap in r²SCAN is typically 20 to 30% too narrow, by our tests."], "structure": {"cell": {"a": 6.87, "b": 11.917, "c": 6.865, "beta": 109.34}, "sites": [["In", "4a", 0, 0.0863, 0], ["Al", "4a", 0.0002, 0.4172, 1], ["Al", "4a", 0.0007, 0.2535, 0.5006], ["P", "4a", 0.1067, 0.4179, 0.3672], ["P", "4a", 0.1331, 0.2609, 0.869], ["P", "4a", 0.137, 0.093, 0.3906]], "relaxed_in": "r²SCAN", "starting_structure": "a calculated one from the Alexandria database"}, "values": {"host_band_gap_eV": 2.32, "p_type_limit_above_valence_band_eV": -0.1, "n_type_limit_below_conduction_band_eV": -0.49, "growth_for_these_limits": "the best for each doping"}, "ground_state": {"method": "r²SCAN", "program": "our DFT code", "energy_above_hull_meV_per_atom": 3, "magnetic_order": "none"}, "notes_on_the_results": {"notes": ["Aligned by the mean electrostatic potential, HSE06's valence-band top lies 0.29 eV below r²SCAN's, and its conduction-band bottom 0.06 eV above r²SCAN's, whose gap is 1.96 eV with the supercell's settings. The chemical potentials are bounded by the crystal's competing phases, calculated in our DFT code with r²SCAN at 0 K. Any lower form of its own formula is ignored. These energies put the crystal 3 meV per atom above its competing phases of other formulas, which is within the functional's error, so it is taken as level with them, which narrows the chemical potentials' range or fixes them.", "p-type limit: −0.10 eV, counted from the valence-band top into the gap, and so inside the band. Only with the Fermi level there would interstitial Al (3+) and P on Al (2+) cost nothing. By HSE06's edges that is too near the edge to tell whether p-type doping is hindered. This is with chemical potentials, counted from the elements at 0 K, of −0.34 eV for In, −1.08 eV for Al and −0.41 eV for P, in equilibrium with solid AlP from the Materials Project and solid InP from the Materials Project.", "In that growth, with the Fermi level at the valence-band top, the formation energies, in the order in which the donors would pin it, are 0.31 eV for interstitial Al (3+), 0.21 eV for P on Al (2+), 0.57 eV for P on In (2+), 1.26 eV for interstitial In (3+), 1.37 eV for the P vacancy (3+), 1.51 eV for interstitial Al (2+, spin 1/2), 2.55 eV for interstitial P (3+), 1.71 eV for the P vacancy (2+, spin 1/2), 2.30 eV for interstitial In (2+, spin 1/2), 2.75 eV for interstitial P (2+, spin 1/2), 1.45 eV for P on Al (+, spin 1/2), 1.60 eV for P on In (+, spin 1/2), 1.73 eV for the P vacancy (+), 2.63 eV for interstitial P (+) and 3.56 eV for interstitial In (+). Where a defect costs more at a greater charge, by these energies it never takes that charge with the Fermi level in the gap. Interstitial Al (3+) has 4 P at 2.35 to 2.40 Å.", "n-type limit: −0.49 eV, counted from the conduction-band bottom into the gap, and so inside the band. Only with the Fermi level there would the Al vacancy (3−) cost nothing. This is with chemical potentials, counted from the elements at 0 K, of 0.00 eV for In, −0.74 eV for Al and −0.76 eV for P, in equilibrium with elemental In, solid AlP from the Materials Project and solid InP from the Materials Project.", "In that growth, with the Fermi level at the conduction-band bottom, the formation energies, in the order in which the acceptors would pin it, are 1.46 eV for the Al vacancy (3−), 1.61 eV for the In vacancy (3−), 2.48 eV for the P vacancy (3−), 2.01 eV for In on P (2−), 2.16 eV for the Al vacancy (2−, spin 1/2), 2.21 eV for the P vacancy (2−, spin 1/2), 2.24 eV for the In vacancy (2−, spin 1/2), 2.55 eV for Al on P (2−), 5.04 eV for interstitial P (3−), 3.76 eV for interstitial P (2−, spin 1/2), 2.02 eV for the P vacancy (−), 2.25 eV for In on P (−, spin 1/2), 2.94 eV for Al on P (−, spin 1/2) and 3.04 eV for interstitial P (−). Where a defect costs more at a greater charge, by these energies it never takes that charge with the Fermi level in the gap. Around the Al vacancy (3−), its 4 nearest P (at first 2.36 to 2.39 Å away) move about 0.1 Å inwards.", "In on Al (2−) and In on Al (−) are left out, since each doesn't hold that charge here, and gives electrons to the conduction band or to distant atoms. Whether a defect holds a charge was tested only in PBEsol or r²SCAN, so a state that is left out might be held with the Fermi level between r²SCAN's band edge and HSE06's. The n-type limit lies beyond r²SCAN's own band edge, so such a state could pin the Fermi level sooner. A hole or an electron in a wide orbital that is made of a band's own states is taken to move with that band's edge from r²SCAN to HSE06. The formation energies above include that change, which is 0.06 eV for interstitial P (2−, spin 1/2)."]}, "run_times": {"this_property": ["Our DFT code, r²SCAN single point (12 atoms, 36 k-points): 9 s on 4 vCPUs (Intel Xeon 6975P-C).", "Our DFT code, HSE06 single point (12 atoms, 36 k-points): 42 s on 16 vCPUs (AMD EPYC).", "Our DFT code, r²SCAN single point with band energies (12 atoms, 80 k-points, bands at 4 k-points): 13 s on 4 vCPUs (Intel Xeon Platinum 8375C).", "Our DFT code, r²SCAN DFPT Γ-point phonons, permittivity and Born charges with their ground state (12 atoms, 4×4×4 k-mesh, 6×6×6 k-mesh for the density and further k-points of its own for the field's response): 7 s on one H100 GPU.", "pydefect, finite-size charge corrections, 94 runs: 2 to 4 s each on 4 vCPUs, summing to 3.3 min.", "Its runs, timed or not, include those on the perfect crystal, and any on an element, but not those behind its hull of competing phases."]}}